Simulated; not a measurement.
{"formula": "Ba2La4CuPtO10", "space_group": "Cmmm", "property": "magnetic ordering temperature, exchange couplings and magnons", "method": {"name": "r²SCAN+U (U = 3 eV on Cu) fit to collinear orders' energies, with a classical Monte Carlo", "program": "The DFT code and UppASD 6.0.2", "known_error": "Our tests had too few crystals with such spins to give its error."}, "notes": ["These values belong to the calculated collinear order, which may well not be the real one, and another order would have others.", "The couplings are from the energies of collinear orders, with the relaxed crystal held. 10 runs were made, in cells of up to 36 atoms. The k-meshes have 16 to 18 points.", "The Curie–Weiss temperature is much rougher than an ordering temperature, and can have the wrong sign where couplings compete.", "With the same couplings, quantum spins S would have mean-field and Curie–Weiss temperatures (S + 1)/S times as large as these classical ones.", "With a U the couplings and magnons may still be too strong. Classical spins order too low, which can hide that in the temperature.", "The values leave out spin–orbit coupling.", "The remaining notes are on the crystal's structure and ground state.", "In our tests on ten oxides and oxychlorides of divalent Cu, the gap in r²SCAN with a U missed measured ones by 0.4 eV on average, and was from 1.0 too narrow to 0.4 too wide.", "With spin–orbit coupling a gap in r²SCAN+U is usually too narrow, so it needn't be nearer the real one than the gap without.", "r²SCAN+U can choose the wrong magnetic order, or give one to a crystal that really has none.", "Where Cu is beyond divalent, the gap and the moments can be false: r²SCAN with a U gave both to LaCuO₃, whose films are paramagnetic metals (Wang et al., arXiv:2504.07369, 2025)."], "caution": "Some of these results are doubtful; see the notes after them.", "structure": {"cell": {"a": 9.687, "b": 9.766, "c": 5.905}, "sites": [["Ba", "4e", 0.25, 0.25, 0], ["La", "4h", 0.1724, 0, 0.5], ["La", "4j", 0, 0.3229, 0.5], ["Cu", "2a", 0, 0, 0], ["Pt", "2b", 0.5, 0, 0], ["O", "4f", 0.25, 0.25, 0.5], ["O", "8n", 0, 0.1376, 0.2395], ["O", "8o", 0.3557, 0, 0.2437]], "relaxed_in": "r²SCAN+U (U = 3 eV on Cu)", "starting_structure": "a calculated one from the Materials Project"}, "values": {"curie_temperature_K": null}, "ground_state": {"method": "r²SCAN+U", "program": "dft", "energy_above_hull_meV_per_atom": 0, "magnetic_order": "ferromagnetic", "kind_of_order_is_decided_in_this_method": false}, "notes_on_the_results": {"notes": ["The fit is too poor for any of the figures below to be given as a value. Such a misfit comes from couplings of more than two spins, from orbitals that are filled differently in different orders, or from longer couplings than could be fitted.", "They are fitted to E = −Σ J e·e over pairs of unit vectors, so a positive J favours parallel spins. There are 3 couplings, out to 9.1 Å, which take in those of longer bonds. Of the couplings, 2 are too small to tell from none, and taken as none. The fit misses the energies by 0.02 meV per spin, where those energies span 0.24 meV per spin. The spins are Cu 1.0 μB, by the orders' net moments.", "The chief couplings in meV, each with the first atom's number of such neighbours: Cu–Cu +0.10 (2 at 5.91 Å).", "All of one atom's couplings add up to: Cu +0.21 meV.", "In the model this order is stable against every small turn, so no spiral, canting or other order lies lower.", "In a classical Monte Carlo (UppASD) it orders at 0.03 K, against 0.81 K in mean field. Its couplings of over a twentieth of the strongest join the spins only into chains. The Monte Carlo's figure then rests on what little holds the order together, and on the shape of the sample that was simulated, so it isn't given as a value. Whether and where the real crystal orders would also depend on quantum fluctuations and on the anisotropy, which is left out. The Curie–Weiss temperature is +0.81 K.", "Magnons, by UppASD's linear spin-wave theory without anisotropy: their band is 0.84 meV wide, and some spins twist almost freely, at least in one direction, so no stiffness is given for the long waves.", "The remaining notes are on the crystal's structure and ground state.", "The magnetic order is undecided, since the lowest states are too close to rank with confidence."]}, "run_times": {"this_property": ["r²SCAN+U single point, 6 runs (36 atoms, 16 k-points, spin-polarised): 42 to 88 s each on 4 vCPUs (AMD EPYC), summing to 6.2 min.", "r²SCAN+U single point, 4 runs (36 atoms, spin-polarised): from 15 s to 22 s (both of those: 18 k-points) on 16 vCPUs (AMD EPYC), summing to 75 s.", "UppASD, classical Heisenberg Monte Carlo temperature scan with the model's ground state and spin waves (1 spin and 1 coupling per cell, supercells of some thousands of spins): 18 s on 16 vCPUs (Intel Xeon).", "Together these used 50 vCPU-minutes."]}}